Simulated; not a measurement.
{"fragment": "WOF4", "formula": "WOF4", "covered_by": "O*, 16 in the cell, or 12.9 a nm²", "face": "tetragonal WSi₂(112)", "about": "Part of a network of reactions for the thermal atomic layer deposition of WSi2 on itself. The slab was cut from the crystal at rev-vdW-DF2's lattice (a = 3.226, c = 7.858 Å), and is 8.4 Å thick, with its lowest 57% of atoms held and Si outermost. In rev-vdW-DF2 it had the lowest surface energy of 19 endings of 9 low-index faces that aren't polar, each in its smallest cell, at chemical potentials midway between those of the film's equilibria with its two neighbouring solids. In rev-vdW-DF2's tests of this slab with Cl, CO and an adatom, a finer k-mesh than the energies' moved an energy of adsorption by up to 0.005 eV (0.3%), a wider cell (where the site was the same) by 0.04 eV (2.4%), and more held layers by 0.09 eV (5.5%), where the percentages are of those energies' mean size. Its outer atoms shift off their symmetric places, in patterns that lie within 0.02 eV a cell of one another. The film is taken to be this form of the crystal, though it may grow in another, or be amorphous.", "method": "Plane-wave PAW DFT in our DFT code. rev-vdW-DF2 made the structures and vibrations, from starts that learned potentials proposed, and r²SCAN+rVV10, optB88-vdW and RPBE are single points on those structures. optB88-vdW is close kin to rev-vdW-DF2, so their agreement shows little. RPBE has no dispersion, so it binds large fragments too weakly, to the slab and to each other. A star marks what is adsorbed. Energies are electronic, with no zero-point energy unless they say so. PET-MAD ran with D3 dispersion. The slab is W24Si60, with its lowest 48 atoms held, in a cell of 1.24 nm² by 27.5 Å, with a dipole correction. Its k-mesh is 2×2 shifted for structures and 3×3 for energies, which are extrapolated from a Gaussian smearing of 0.2 eV. Each energy had a search for lower electronic states. rev-vdW-DF2's also tested for a magnet, and the other methods have spin only where it found one. In a bond or a structure the slab's atoms are marked (s) and the layer's (l), and z is from the slab's highest atom under the layer alone. Atoms count as bonded within 1.22 times the sum of their covalent radii plus 0.1 Å, and hollows of different stacking aren't told apart. Wavenumbers are with the slab held still, so by the reduced mass the stretch of a bond to one of its atoms is too low, by up to about half where that atom is much the lighter. The layer is held still too, so the stretch of a heavy atom's bond to one of its light atoms can be several times too low. The layer's copies are spectators, and whatever the equation names is added to them. Every structure has that same count, which stay whole on the slab but are arranged anew, and its energy is taken against the layer alone, as its own search arranged it, which needn't be the lowest way. What is added can squeeze the spectators into the rest of a small cell, which can cost more than on a wide face at this coverage. Only a metal atom that is added, bare or in a complex, may bond to spectators, and not if one of its ligands is their like. Any other bond to one counts as another species, and so as another step. Whether such a layer would form, or last at a process's temperature, isn't tested here.", "the_layer_alone_in_rev-vdW-DF2": {"copies_by_their_bonds": {"O to 2 Si": 12, "O to 2 Si and 1 W": 3, "O to 1 Si and 1 W": 1}, "copies_under_a_slab_atom": 3, "it_rebuilds_the_face": "It moves atoms of the slab by up to about 1.7 Å."}, "known_errors": ["Against 9 binding energies of H, O and small molecules on Ru, Rh and Ir, derived from measurements, the mean absolute error was 0.33 eV (29% of the mean size) in rev-vdW-DF2, 0.49 (43%) in r²SCAN+rVV10, 0.33 (29%) in optB88-vdW and 0.29 (25%) in RPBE. In rev-vdW-DF2, all of them were too strong. RPBE's error is mostly that of NH₃ and two alkanes, which it binds too weakly or not at all. In rev-vdW-DF2, 7 differences between them of over 0.2 eV (0.61 on average) were 25% off, and 100% had the right sign. So rev-vdW-DF2 missed our pass mark (0.2 eV and 25%, with differences under 50% off and 85% right in sign). Trends between faces are barely tested. No measured case had a halogen, a precursor or a large ligand, or was on Mo or a compound.", "In all 26 whole reactions that were checked against tabulated enthalpies (of metal halides, carbonyls and RuO₄), all four methods put the way from the gaseous precursor to the film too far uphill, by a mean 1.6 to 1.9 eV a molecule (47% to 57% of the mean size). Their spread doesn't show this error, and how it's shared among the steps is unknown.", "That check is of clean faces. Among spectators only two values were checked, water's binding among O on Ru and CO's barrier to burning among O on Rh (with 0.44 of a layer, against the measured 0.5), and the mean absolute error was 0.18 eV (20% of the mean size) in rev-vdW-DF2, 0.33 (37%) in r²SCAN+rVV10, 0.18 (21%) in optB88-vdW and 0.27 (30%) in RPBE. These are too few for a pass.", "A lower arrangement may exist. A fragment that is no step's reactant has seldom had such a start.", "Of 161 random states and tops on covered faces, a search twice as long from another seed found one lower by over 0.1 eV for 29 (18%), by 1.12 eV at most, and only a higher one for 25. It found one for 1 of the 2 that had none.", "In 14 random cases with no spin in the narrower cells, VASP's r²SCAN+rVV10 gave the saddles' heights over their two ends within 0.008 eV of this program's on average (1.0% of their mean size), and 0.04 eV at worst."], "search": "The learned potential PET-MAD relaxed 112 starts, and then 96 changes to the lowest. The starts brought the free molecule down onto the layer or into a hole in it, or took its poses from the clean face, so a lower form may lie behind a barrier. Some were set aside, as it bonded to a spectator (56 starts); it broke up (16 starts); one of the slab's atoms left its site (1 start). Another learned potential relaxed the lowest again. DFT relaxed 6 of the proposed structures.", "reaction": "WOF4(g) → WOF4*", "its_energy_eV": {"covered": {"rev-vdW-DF2": -0.54, "r²SCAN+rVV10": -0.79, "optB88-vdW": -0.75, "RPBE": 0.2, "range": "0.99 eV, 174% of their mean size (0.25 eV without RPBE)", "signs": "differ, but only by RPBE's"}, "clean": {"rev-vdW-DF2": -0.56, "r²SCAN+rVV10": -0.63, "optB88-vdW": -0.69, "RPBE": -0.02}}, "rise_from_the_clean_face_eV": {"rev-vdW-DF2": 0.02, "r²SCAN+rVV10": -0.16, "optB88-vdW": -0.06, "RPBE": 0.22, "range": "0.38 eV, 330% of their mean size (0.18 eV without RPBE)", "signs": "differ, but only by RPBE's"}, "in_rev-vdW-DF2": {"bonded": "F to 1 Si", "bonded_on_the_clean_face": "W to 1 Si", "bonds_to_the_slab_Å": {"F3–Si(s)": [1.81]}, "own_bonds_Å": {"W1–F2": 1.86, "W1–F3": 2.06, "W1–F4": 1.88, "W1–F5": 1.85, "W1–O6": 1.69}, "bader_charge_e": -0.39, "bader_charges_e": {"W1": 2.93, "F2": -0.58, "F3": -0.8, "F4": -0.62, "F5": -0.57, "O6": -0.75}, "work_function_eV": {"the_layer_alone": 5.9, "with_it": 5.72}, "moment_of_the_cell_μB": 0.4, "to_the_nearest_spectators_Å": ["F3–O(l) 2.53", "F3–O(l) 2.55", "F3–O(l) 2.76"], "structure_Å": "W1 0.00 0.00 3.11; F2 1.04 -1.31 3.92; F3 0.66 -0.93 1.39; F4 -1.61 -0.01 2.14; F5 -0.93 0.30 4.68; O6 0.87 1.43 2.91; Si(s) 1.50 -0.47 -0.14; O(l) 0.52 0.91 -0.34; O(l) 2.95 -0.10 0.62; O(l) -0.31 -3.41 0.64"}, "doubts": ["Some of these results are doubtful; see the notes after them."], "notes_on_the_results": {"doubts": ["WOF4*, with the layer, moves an atom of the slab by about 1.7 Å, so it doesn't simply lie on the face as that was cut.", "On PET-MAD 29 of 112 starts of WOF4* broke up, so it may split where it reaches the slab, as most of those starts put it in a ready hole in the layer. Its state is only the lowest that stayed whole."]}, "run_times": ["a search for a fragment's layers with the learned potential PET-MAD (113 atoms): 4,256 s on 16 vCPUs (AMD EPYC).", "anneals by molecular dynamics, and relaxations with a learned potential, and not DFT (100 atoms): 118 s on one shared H100.", "relaxations with a learned potential, and not DFT, 2 runs (100 to 106 atoms): 2 s each on one shared H100.", "rev-vdW-DF2 relaxation of a slab in our DFT code, 9 runs (100 to 106 atoms): 75 to 676 s each on 16 vCPUs (AMD EPYC, Intel Xeon).", "rev-vdW-DF2 single point on a slab in our DFT code, with a search for lower electronic states, 3 runs (100 atoms): 39 to 299 s each on 16 vCPUs (AMD EPYC, Intel Xeon).", "a search for a fragment's poses with the learned potential PET-MAD (90 atoms): 1,081 s on 16 vCPUs (AMD EPYC).", "a search for a fragment's poses among spectators with the learned potential PET-MAD (106 atoms): 1,336 s on 16 vCPUs (Intel Xeon).", "r²SCAN+rVV10 single point on a slab in our DFT code, with a search for lower electronic states (100 atoms): 160 s on 16 vCPUs (AMD EPYC).", "optB88-vdW single point on a slab in our DFT code, with a search for lower electronic states (100 atoms): 50 s on 16 vCPUs (AMD EPYC).", "RPBE single point on a slab in our DFT code, with a search for lower electronic states (100 atoms): 95 s on 16 vCPUs (Intel Xeon).", "rev-vdW-DF2 single point on a slab in our DFT code, with a search for lower electronic states (106 atoms): 172 s on 32 vCPUs (AMD EPYC).", "rev-vdW-DF2 force constants of an adsorbate by finite differences in our DFT code (106 atoms): 708 s on 16 vCPUs (AMD EPYC).", "r²SCAN+rVV10 single point on a slab in our DFT code, with a search for lower electronic states (106 atoms): 479 s on 32 vCPUs (AMD EPYC).", "optB88-vdW single point on a slab in our DFT code, with a search for lower electronic states (106 atoms): 132 s on 32 vCPUs (AMD EPYC).", "RPBE single point on a slab in our DFT code, with a search for lower electronic states (106 atoms): 113 s on 32 vCPUs (AMD EPYC)."]}